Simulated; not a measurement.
{"formula": "CeUH2Cl4", "space_group": "P-6m2", "property": "a calculation that gave no result", "of": {"calculation": "an absorption spectrum", "settings": {"gap": "HSE06", "wavelength": 589, "thickness": 500}}, "method": {"name": "an absorption spectrum, for the crystal as relaxed in r²SCAN+rVV10", "program": "dft"}, "notes": ["The remaining notes are on the crystal's structure and ground state.", "r²SCAN leaves the 4f electron of trivalent Ce at the Fermi level, which can make an insulator a metal. A partly filled 4f shell has several states in r²SCAN, and a calculation can end in one that is up to 0.1 eV per atom above the lowest.", "A partly filled 5f shell has several states in r²SCAN, and a calculation can end in one that is up to 0.1 eV per atom above the lowest, with another gap and another ranking of the magnetic orders. In our tests, r²SCAN's volumes for metals with moments on uranium ran from 4% too small to 7% too large.", "The ground state's two gaps alone don't show whether spin–orbit coupling has inverted the bands.", "Beside the open 4f shell of trivalent Ce, Eu or Yb, the gap in r²SCAN+rVV10 usually opens at the 4f levels, and was 4 to 8 times too narrow in our tests on five oxides.", "r²SCAN+rVV10 can choose the wrong magnetic order, or give one to a crystal that really has none."], "caution": "The crystal's structure or ground state is in some doubt; see the notes after the results.", "structure": {"cell": {"a": 3.942, "c": 12.875}, "sites": [["Ce", "1a", 0, 0, 0], ["U", "1b", 0, 0, 0.5], ["H", "1c", "1/3", "2/3", 0], ["H", "1f", "2/3", "1/3", 0.5], ["Cl", "2h", "1/3", "2/3", 0.3621], ["Cl", "2i", "2/3", "1/3", 0.1386]], "relaxed_in": "r²SCAN+rVV10", "starting_structure": "a calculated one from the Open Quantum Materials Database"}, "ground_state": {"method": "r²SCAN+rVV10", "program": "dft", "energy_above_hull_meV_per_atom": 37, "magnetic_order": "antiferromagnetic"}, "notes_on_the_results": {"notes": ["The electrons settled in another state when the spectrum was calculated.", "The remaining notes are on the crystal's structure and ground state.", "The ground state's moments on uranium are the spins alone, without the orbital moments that spin–orbit coupling brings. The real moments on uranium, and their order, may be quite different, and in many such metals they vanish.", "In its magnetic order, a distortion strains the crystal by up to 0.2% and shifts atoms by up to 0.01 Å, which is averaged out in the structure that is given."]}, "run_times": {"this_calculation": ["r²SCAN+rVV10 single point with independent-particle optics (16 atoms, 270 k-points, 1 k-point for the optics, 68 empty bands, spin-polarised): 2.7 min on 16 vCPUs (Intel Xeon)."]}}